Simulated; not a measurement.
{"formula": "CsHoZnTe3", "space_group": "Cmcm", "property": "an insulator's quasiparticle gap, as photoemission measures it", "method": {"name": "G₀W₀, starting from the crystal as relaxed in r²SCAN+rVV10", "program": "dft", "settings": {"start": "PBE"}, "as_run": ["G₀W₀ from PBE, by the DFT code, on the structure that r²SCAN+rVV10 relaxed in the DFT code, with the screening's full dependence on frequency and without spin–orbit coupling or phonons."], "by_quantity": ["band gap, least direct gap: G₀W₀ from PBE"], "in_general": "One step of many-body perturbation theory corrects a starting functional's band edges for screened exchange and correlation. Excitons, phonons and spin–orbit coupling, which usually lower absorption edges, are left out. Started from r²SCAN it averaged 0.1 eV above 24 simple solids' measured gaps, and started from HSE06 0.3, scattering by 0.2. From r²SCAN, shallow filled d levels left gaps too narrow, by 1.4 eV in CuCl and 0.5 in ZnO, probably partly because our basis is incomplete. The DFT code calculates the quasiparticle levels. Our own scripts extrapolate them in plane waves and k-points, interpolate the corrections onto the crystal's denser bands, and for heavy atoms may estimate spin–orbit coupling from its effect in r²SCAN.", "caveats": ["One step of GW depends on its start. From PBE it usually leaves gaps too narrow, most with shallow filled d levels, or where it more than doubles PBE's gap.", "Our PAW files hold the 4f electrons of Ho in the core, as those of a trivalent ion, so its 4f moments and levels are left out unless a method treats that shell by name."]}, "notes": ["G₀W₀ from PBE, by the DFT code, on the structure that r²SCAN+rVV10 relaxed in the DFT code, with the screening's full dependence on frequency and without spin–orbit coupling or phonons.", "The 4f electrons of Ho are held in the core, so this is the gap between the other bands, and any 4f level inside it is missed. There is no harder PAW file with that core, so every run has the usual one for Ho. Spin–orbit coupling on Te can narrow the gap by tenths of an eV or more where its p or d states form a band edge, above all a degenerate one, and any change that the coupling has been found to make in this crystal's gap by another method is a guide to how much."], "structure": {"cell": {"a": 4.364, "b": 16.744, "c": 11.568}, "sites": [["Cs", "4c", 0, 0.2554, 0.25], ["Ho", "4a", 0, 0, 0], ["Zn", "4c", 0, 0.5402, 0.25], ["Te", "4c", 0, 0.9419, 0.25], ["Te", "8f", 0, 0.3775, 0.5562]], "relaxed_in": "r²SCAN+rVV10", "starting_structure": "a measured one from the Crystallography Open Database"}, "values": {"band_gap_by_G₀W₀_from_PBE_in_eV": 2.49, "least_direct_gap_by_G₀W₀_from_PBE_in_eV": 2.49, "excess_of_the_least_direct_gap_over_the_band_gap_by_G₀W₀_from_PBE_in_eV": 0}, "notes_on_the_results": {"notes": ["Band gap by G₀W₀: 2.49 eV, direct, at Γ. Other k-points, in another valley or along a flat band, lie so near an edge in energy that whether the gap is direct is too close to tell. Taken at face value, the conduction band is 0.03 eV higher at the zone-boundary point k = (0, 1, 0) than at Γ. Here k is in the reciprocal axes of the conventional cell.", "In PBE, G₀W₀'s two edge states lie 1.35 eV apart. With bare exact exchange in place of PBE's exchange and correlation they would lie 7.3 eV apart, so screening takes back 4.8 eV. The quasiparticles' weights Z are 0.77 at the top and 0.78 at the bottom.", "Convergence: 20 k-points, with the screening and the empty bands cut off at 100 eV, give an unconverged 2.33 eV. Extrapolating the mesh, from 10 and 20 points, changes that by +0.02 eV. Extrapolating the basis, by runs with harder PAW files and cutoffs of up to 260 eV on a coarser mesh, and by a remainder that is fitted to higher cutoffs in small cells, changes it by +0.14 eV. The numerical error is about ±0.06 eV, mostly from the basis."], "on_the_method": {"caveats": ["The numerical error is about ±0.06 eV, mostly from the basis."], "uncertainty_of_the_calculation": {"band gap": "0.06 eV"}}}, "run_times": {"this_calculation": ["G₀W₀@PBE quasiparticle energies with their ground state, 3 runs (12 atoms): from 3.2 min (4 k-points, 1,040 bands, 100 eV screening cutoff) to 13 min (10 k-points, 1,040 bands, 100 eV screening cutoff) on 4 vCPUs (AMD EPYC), summing to 22 min.", "G₀W₀@PBE quasiparticle energies with their ground state, 2 runs (12 atoms): 4.1 min (4 k-points, 2,122 bands, 165 eV screening cutoff) and 7.1 min (20 k-points, 1,040 bands, 100 eV screening cutoff) on 16 vCPUs (AMD EPYC).", "G₀W₀@PBE quasiparticle energies with their ground state (12 atoms, 4 k-points, 4,111 bands, 260 eV screening cutoff): 16 min on 60 vCPUs (AMD EPYC).", "r²SCAN+rVV10 single point with band energies (12 atoms, 24 k-points, bands at 8 k-points): 14 s on 4 vCPUs (AMD EPYC).", "Together these used 20 vCPU-hours."]}}